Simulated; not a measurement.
{"formula": "CoRhIr", "space_group": "Imm2", "property": "orbital make-up of the electronic states", "method": {"name": "r²SCAN, with Löwdin's projections of the states", "program": "our DFT code", "known_error": "In our tests on 61 crystals, our DFT code and VASP agreed within 0.05 eV on a centre and 1 point on a share nine times in ten, but another choice of orbitals often changes a share by 10 to 60% of itself, and typically moves a centre by 0.1 eV, or by 0.3 for an early metal's d and 0.7 for a metal's p."}, "notes": ["Our DFT code projects the states on free atoms' orbitals, made orthogonal by Löwdin's method, and our own script averages over energy, so counts and shares are approximate.", "A shell's centre is the mean energy of the middle 80% of its filled states, over all its element's atoms, and its marks are the means around their 10% and 90% points. Its count includes its share of the bonds, so a formally empty shell has one too.", "Energies are from the Fermi level, and states are counted down to −12 eV. A shell may have gaps between its marks, so its centre is a mean and needn't be a level. Weight in a distant band can pull a mark far out, and the centre too.", "Densities of states are of both spins, and are converged to about 5%, except beside narrow peaks and in dips. Those at the Fermi level are averaged over about 0.1 eV, so beside a steep edge they take in its tail.", "The rest of the states lies in shells that aren't named, such as most elements' outer s, or in no orbital, as between the atoms. Most metals' empty p shells aren't projected on, so their neighbours' counts and shares take in part of that weight.", "These states are calculated without spin–orbit coupling, which would split Ir 5d.", "The remaining notes are on the crystal's structure and ground state.", "r²SCAN puts the magnetic metals Cr, Fe and Co too low in energy beside many of their compounds, so one that has been made can seem unstable, most of all where that element is among its competing phases.", "r²SCAN can give a metal moments that are too large, or that the real one lacks, and can choose the wrong order."], "caution": "The crystal's structure or ground state is in some doubt; see the notes after the results.", "values": {"filled_shells": {"Co 3d": {"electrons_per_atom": 7.6, "centre_eV": -2.61, "lower_mark_eV": -5.0, "upper_mark_eV": -0.6}, "Rh 4d": {"electrons_per_atom": 8.2, "centre_eV": -3.34, "lower_mark_eV": -5.9, "upper_mark_eV": -0.8}, "Ir 5d": {"electrons_per_atom": 7.9, "centre_eV": -3.67, "lower_mark_eV": -6.1, "upper_mark_eV": -0.8}}, "states_at_the_fermi_level_per_eV_per_atom": 1.24, "mean_states_per_eV_per_atom_in_ranges_from_the_fermi_level": {"−1.5 to 0 eV": 1.23, "−0.3 to 0 eV": 1.32, "0 to 0.3 eV": 1.16, "0 to 1.5 eV": 1.1}, "shares_at_the_fermi_level_percent": {"Co 3d": 35, "Rh 4d": 31, "Ir 5d": 30, "the rest": 4}, "states_at_the_fermi_level_per_eV_per_atom_of_its_element": {"Co 3d": 1.3, "Rh 4d": 1.15, "Ir 5d": 1.1}}, "structure": {"cell": {"a": 2.663, "b": 3.715, "c": 7.914}, "sites": [["Co", "2a", 0, 0, 0], ["Rh", "2a", 0, 0, 0.3325], ["Ir", "2a", 0, 0, 0.6613]], "relaxed_in": "r²SCAN", "starting_structure": "a calculated one from the Alexandria database"}, "ground_state": {"method": "r²SCAN", "program": "our DFT code", "energy_above_hull_meV_per_atom": 86, "magnetic_order": "ferromagnetic", "kind_of_order_is_decided_in_this_method": false}, "notes_on_the_results": {"notes": ["Within 1.5 eV of the Fermi level the density of states, per eV and atom and averaged over about 0.1 eV, is highest (1.36) at −0.10 eV. Within 1.5 eV of the Fermi level it is lowest (0.55) at the upper end of that range.", "The remaining notes are on the crystal's structure and ground state.", "The magnetic order is undecided, since the lowest states are too close to rank with confidence."]}, "run_times": {"this_property": ["Our DFT code, r²SCAN single point with density of states (3 atoms, 14×14×14 k-mesh, 26×26×26 k-mesh for the density of states, spin-polarised): 2.6 min on 16 vCPUs (Intel Xeon)."]}}